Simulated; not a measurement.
{"formula": "Sb3AsSe6", "space_group": "P2_1/m", "property": "refractive index and optical absorption", "method": {"name": "r²SCAN+rVV10 by independent particles, moved to HSE06's gap, without excitons, local fields, phonons or spin–orbit coupling", "program": "dft", "known_error": "In our tests on 54 crystals with direct gaps over 1.2 eV, it missed the refractive index measured below the gap by 3% on average, while Abbe numbers were about a quarter too high, and absorption near the edge was often only half the measured."}, "notes": ["Local fields would lower the index and the absorption most for light polarised perpendicular to its layers. In our tests on four layered semiconductors, that index less the one within the layers was 0.2 to 0.6 too high, so a large birefringence may be half the real one, and a small one many times too small or of the wrong sign. If p, d or f levels of Sb form a band edge, spin–orbit coupling mixes them, which can brighten a weak or forbidden transition, though not one that parity forbids, and can shrink the spread between polarisations.", "Coordinates of k are in the reciprocal axes of the conventional cell."], "caution": "The crystal's structure or ground state is in some doubt; see the notes after the results.", "values": {"refractive_index_at_long_wavelengths": 4.13, "electronic_permittivity": 17.0, "refractive_index_at_589_nm": 4.44, "refractive_index_at_589_nm_by_polarisation": {"along b": 4.47, "along c": 4.04, "perpendicular to the bc plane": 4.93}, "birefringence_at_long_wavelengths": 0.729, "birefringence_at_589_nm": 0.893, "abbe_number": null, "onset_of_direct_absorption_at_1_per_μm_eV": 0.58, "onset_above_band_gap_eV": 0.19, "onset_of_direct_absorption_at_10_per_μm_eV": 1.37, "direct_absorption_at_589_nm_per_μm": 31, "efficiency_of_an_ideal_solar_cell_0.5_μm_thick_by_direct_absorption_percent": 8.6}, "structure": {"cell": {"a": 11.885, "b": 3.915, "c": 12.497, "beta": 106.19}, "sites": [["Sb", "2e", 0.0604, 0.25, 0.3418], ["Sb", "2e", 0.4304, 0.25, 0.8607], ["Sb", "2e", 0.645, 0.25, 0.5652], ["As", "2e", 0.8254, 0.25, 0.0534], ["Se", "2e", 0.0347, 0.25, 0.8815], ["Se", "2e", 0.2438, 0.25, 0.2669], ["Se", "2e", 0.3849, 0.25, 0.0552], ["Se", "2e", 0.4249, 0.25, 0.604], ["Se", "2e", 0.7478, 0.25, 0.2128], ["Se", "2e", 0.8666, 0.25, 0.5075]], "relaxed_in": "r²SCAN+rVV10", "starting_structure": "a calculated one from the Alexandria database"}, "ground_state": {"method": "r²SCAN+rVV10", "program": "dft", "energy_above_hull_meV_per_atom": 44, "magnetic_order": "none"}, "notes_on_the_results": {"notes": ["Every transition is moved up by 0.25 eV, which makes the least direct gap 0.56 eV, as in HSE06. The band gap in HSE06 is 0.39 eV, and without phonons nothing is absorbed between the two.", "The transition across r²SCAN+rVV10's least direct gap, at a point near k = (0.24, 0, 0.02), is weak: its Kane energy 2|p|²/m is 0.61 eV, as a mean over polarisations. The first transition at that point whose mean Kane energy is 1 eV or more lies 1.26 eV higher.", "Some polarisation reaches 1 per μm at 0.56 eV, and at 0.83 eV all of them do, a spread of 0.26 eV. The first polarisation lies at 53° from a and the last at 19° from c, 72° apart.", "Up to 8 eV, the mean ε₂, smoothed, has a peak of 22 at 3.4 eV.", "Light of 589 nm lies above the direct gap, so the index there is the real part of a complex one, which we haven't tested and which can change fast with the wavelength. The mean index doesn't rise from 656 nm to 486, where it is 4.54 and 4.51, so it has no Abbe number.", "Sunlight (AM1.5G) offers 67.0 mA/cm² above the band gap of 0.39 eV, of which a film 500 nm thick on a mirror, with no reflection at its front, absorbs 62.1 by direct transitions. With only the radiative loss of a perfect absorber with that gap, a film's efficiency would be 8.6%.", "The onsets share the error of HSE06's gap. In our tests on 27 semiconductors to which it gave under 1 eV, HSE06 missed the measured gap by 0.2 eV on average.", "The remaining notes are on the crystal's structure and ground state.", "The ground state's band edges weren't searched for again with spin–orbit coupling, so its gap with that may be too wide.", "In r²SCAN+rVV10, a gap as narrow as this crystal's is often half the real one, or less."]}, "run_times": {"this_property": ["HSE06 single point with band energies, 3 runs (20 atoms, 36 k-points): from 58 s (bands at 5 k-points) to 71 s (bands at 9 k-points) on 32 vCPUs (AMD EPYC), summing to 3.2 min.", "r²SCAN+rVV10 single point with independent-particle optics, 2 runs (20 atoms, 60 k-points): 31 s (1 k-point for the optics, 26 empty bands) and 25 min (99 empty bands) on 16 vCPUs (AMD EPYC).", "Together these used 8.5 vCPU-hours."]}}